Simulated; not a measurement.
{"formula": "UPuFeIr", "space_group": "F-43m", "property": "Bader charges", "method": {"name": "r²SCAN, with Bader's analysis of the density", "program": "our DFT code", "known_error": "In our tests on over 100 crystals, our DFT code's and VASP's mean charges of an element differed by 0.01 e in the median, and by about 0.3 e at most, in perchlorates, where our DFT code's match a calculation with all the electrons."}, "notes": ["A Bader charge is not an oxidation state: in a salt it's usually smaller, and in an alloy it also counts how the atoms share the space.", "Our own script averages the atoms' charges, and gives any maximum of the density on a bond between two like atoms of a non-metal or metalloid to those atoms.", "Electrons between the atoms, as in an electride, count as an atom's unless the density has a maximum there.", "The values leave out spin–orbit coupling.", "The remaining notes are on the crystal's structure and ground state.", "r²SCAN puts the magnetic metals Cr, Fe and Co too low in energy beside many of their compounds, so one that has been made can seem unstable, most of all where that element is among its competing phases.", "A partly filled 5f shell has several states in r²SCAN, and a calculation can end in one that is up to 0.1 eV per atom above the lowest, with another gap and another ranking of the magnetic orders. In our tests, r²SCAN's volumes for metals with moments on uranium, plutonium or americium ran from 6% too small to 15% too large.", "The ground state's moments on uranium and plutonium are the spins alone, without the orbital moments that spin–orbit coupling brings. The real moments on uranium and plutonium, and their order, may be quite different, and in many such metals they vanish.", "r²SCAN can give a metal moments that are too large, or that the real one lacks, and can choose the wrong order."], "caution": "The crystal's structure or ground state is in some doubt; see the notes after the results.", "structure": {"cell": {"a": 6.514}, "sites": [["U", "4a", 0, 0, 0], ["Pu", "4c", 0.25, 0.25, 0.25], ["Fe", "4b", 0.5, 0.5, 0.5], ["Ir", "4d", 0.75, 0.75, 0.75]], "relaxed_in": "r²SCAN", "starting_structure": "a calculated one from the Alexandria database"}, "values": {"mean_charges_e": {"U": 0.89, "Pu": 0.44, "Fe": 0.1, "Ir": -1.42}, "mean_basin_volumes_Å3": {"U": 17.9, "Pu": 18.2, "Fe": 12.6, "Ir": 20.4}}, "ground_state": {"method": "r²SCAN", "program": "our DFT code", "energy_above_hull_meV_per_atom": 54, "magnetic_order": "ferrimagnetic"}, "notes_on_the_results": {"notes": ["The remaining notes are on the crystal's structure and ground state.", "DFT can miss strong correlation in the 5f bands of uranium and plutonium, so the real states at the Fermi level may be quite different."]}, "run_times": {"this_property": ["Our DFT code, r²SCAN single point with Bader charges (4 atoms, 15×15×15 k-mesh, spin-polarised): 3.5 min on 4 vCPUs (Intel Xeon)."]}}